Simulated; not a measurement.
{"formula": "HfTiB4", "space_group": "Immm", "property": "electric field gradients and quadrupole couplings", "method": {"name": "r²SCAN", "program": "dft", "known_error": "In our tests on 74 crystals, 83 quadrupole couplings of various elements lay typically 10% from the measured ones, and within 25% four times in five, though small ones can be far off."}, "notes": ["The gradients are for atoms at rest. Vzz is the tensor's principal value of largest size. A coupling is the size of eQVzz/h, for the isotope's tabulated quadrupole moment Q (Stone, IAEA, INDC(NDS)-0833, 2021).", "Spin–orbit coupling is left out, which can move the gradients at and beside Hf. In our tests it moved some heavy elements' by next to nothing, and Bi's in Bi₂Se₃ by over half."], "caution": "Some of these results are doubtful; see the notes after them.", "values": {"sites": {"Hf": {"Vzz_1e21_V_per_m2": 8.64, "asymmetry": 0.14, "isotope": "177Hf", "quadrupole_coupling_size_MHz": 704, "highest_NQR_line_MHz": 151}, "Ti": {"Vzz_1e21_V_per_m2": 2.5, "asymmetry": 0.07, "isotope": "49Ti", "quadrupole_coupling_size_MHz": 14.9, "highest_NQR_line_MHz": 3.19}, "B": {"Vzz_1e21_V_per_m2": 0.27, "asymmetry": 0.32, "Vzz_axis": "at 67° to its shortest bond (to B)", "isotope": "11B", "quadrupole_coupling_size_MHz": 0.27, "highest_NQR_line_MHz": 0.137}}}, "structure": {"cell": {"a": 3.086, "b": 5.339, "c": 6.74}, "sites": [["Hf", "2a", 0, 0, 0], ["Ti", "2c", 0.5, 0.5, 0], ["B", "8l", 0, 0.3335, 0.2482]], "relaxed_in": "r²SCAN", "starting_structure": "a calculated one from the Alexandria database"}, "ground_state": {"method": "r²SCAN", "program": "dft", "energy_above_hull_meV_per_atom": 28, "magnetic_order": "none"}, "notes_on_the_results": {"notes": ["By Löwdin's projections, B's p orbital along the axis of Vzz holds 0.91 electrons, and the two across it 0.87 each on average. These counts move charge from anions to cations, so they compare only between sites with like neighbours, and to about 0.03 electron. In our tests an imbalance of under 0.2 electron followed the gradient poorly.", "At Hf and Ti, a coarser mesh of k-points may change the gradient by up to a quarter, or by 0.04 × 10²¹ V/m² where it is small.", "The remaining notes are on the crystal's structure and ground state.", "Another structure of this formula, one from the Materials Project in space group P6/mmm, lies 15 meV per atom below the crystal."]}, "run_times": {"this_property": ["r²SCAN single point with electric field gradients (6 atoms, 6,912 k-points): 15 s on 16 vCPUs (Intel Xeon).", "r²SCAN single point with electric field gradients (6 atoms, 3,600 k-points): 18 s on 4 vCPUs (AMD EPYC).", "r²SCAN single point (6 atoms, 1,728 k-points): 15 s on 4 vCPUs (AMD EPYC).", "Together these used 6.2 vCPU-minutes."]}}